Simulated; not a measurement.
{"formula": "Sc2Pt4AlSi3", "space_group": "P-4m2", "property": "plasma frequency and Fermi velocity", "method": {"name": "r²SCAN", "program": "The DFT code and BoltzTraP2 26.3.1", "known_error": "In our tests on 28 metals, its plasma frequencies missed the measured ones by 13% in the median and were mostly too high, most of all in the magnets Fe and FeSn, at 1.7 and 2.6 times the measured."}, "notes": ["BoltzTraP2 interpolated the bands from 315 irreducible k-points. The sums over the Fermi surface are at 300 K, without spin–orbit coupling. The plasma frequency is Drude's, unscreened. All electrons are taken to have one mean free path λ, which isn't calculated. Correlations that make electrons heavier are left out."], "structure": {"cell": {"a": 3.931, "c": 10.585}, "sites": [["Sc", "2g", 0, 0.5, 0.2411], ["Pt", "1a", 0, 0, 0], ["Pt", "1b", 0.5, 0.5, 0], ["Pt", "2g", 0, 0.5, 0.6421], ["Al", "1c", 0.5, 0.5, 0.5], ["Si", "1d", 0, 0, 0.5], ["Si", "2g", 0, 0.5, 0.8599]], "relaxed_in": "r²SCAN", "starting_structure": "a calculated one from the Alexandria database"}, "values": {"plasma_frequency_eV": 3.99, "rms_fermi_velocity_1e5_m_per_s": 4.55, "resistivity_times_mean_free_path_1e-16_ohm_m2": 15.1, "lowest_plasma_frequency_eV": 3.94, "highest_plasma_frequency_eV": 4.1, "resistivity_times_mean_free_path_along_best_axis_1e-16_ohm_m2": 14.8, "resistivity_times_mean_free_path_along_worst_axis_1e-16_ohm_m2": 15.9}, "ground_state": {"method": "r²SCAN", "program": "dft", "energy_above_hull_meV_per_atom": 67, "magnetic_order": "none"}, "notes_on_the_results": {"notes": ["The plasma frequency is 3.94 eV in the ab plane and 4.10 along c, with a root mean square of 3.99. On their own k-mesh, these sums have 0.48 states per eV and atom at the Fermi level.", "The resistivity times λ is 14.8 × 10⁻¹⁶ Ω m² in the ab plane and 15.9 along c, with a harmonic mean of 15.1."]}, "run_times": {"this_property": ["r²SCAN single point with band energies (10 atoms, 294 k-points, bands at 56 k-points): 15 s on 4 vCPUs (AMD EPYC).", "r²SCAN single point with band energies, 4 runs (10 atoms, 294 k-points): from 11 s (bands at 140 k-points) to 19 s (bands at 320 k-points) on 16 vCPUs (AMD EPYC), summing to 55 s.", "BoltzTraP2, band interpolation and Boltzmann transport, 3 runs (10 atoms, 7 bands): from 4 s (56 irreducible k-points) to 4 s (315 irreducible k-points) on 4 vCPUs (AMD EPYC), summing to 12 s.", "Together these used 16 vCPU-minutes."]}}